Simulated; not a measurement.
{"formula": "LaNi2SnGe", "space_group": "P4/nmm", "property": "optical response and colour of a metal", "method": {"name": "r²SCAN", "program": "dft", "known_error": "In our tests on 21 metals, its reflectance near 633 nm missed the measured one by 4 percentage points in the median, but by 19 to 28 in copper, TiN and AuAl₂, and in an earlier test by 38 in VN."}, "notes": ["The spectrum is that of independent particles, without local fields or spin–orbit coupling. The free electrons' damping isn't calculated, but taken as 0.1 eV. The transitions between bands are smeared by 0.1 eV, and their lifetimes, which would smooth peaks and dips, are left out.", "A reflectance is a flat surface's at normal incidence, and the colour is that of its mirror reflection in daylight. They and ε are means over polarisations. The film is free-standing and has that mean ε, and the sunlight is AM1.5G. The sphere is far smaller than the wavelength, and a value for a range is a mean over photon energy. The dip is the lowest clear local minimum from 390 to 750 nm, and its place is only rough.", "r²SCAN misplaces the f levels of La, so the transitions from or to them are unreliable.", "The lowest plasmon is taken as the first energy at which ε₁ rises through zero with an ε₂ under 2, or under 5 if that zero is sharp. The strongest peak of energy loss can lie far higher. Over 8 eV ε₁ often grazes zero, so the plasmon can be many eV wide, and another zero could have counted. Its energy hasn't been tested against measurement."], "structure": {"origin_choice": 2, "cell": {"a": 4.297, "c": 10.053}, "sites": [["La", "2c", 0.25, 0.25, 0.2291], ["Ni", "2a", 0.75, 0.25, 0], ["Ni", "2c", 0.25, 0.25, 0.6469], ["Sn", "2b", 0.75, 0.25, 0.5], ["Ge", "2c", 0.25, 0.25, 0.8844]], "relaxed_in": "r²SCAN", "starting_structure": "a calculated one from the Open Quantum Materials Database"}, "values": {"unscreened_plasma_energy_of_free_electrons_eV": 4.2, "least_unscreened_plasma_energy_over_polarisations_eV": 3.38, "polarisation_of_plasmon_and_onset": "across c", "lowest_plasmon_eV": 14.6, "interband_onset_eV": null, "reflectance_percent": {"450 nm": 39, "550 nm": 46, "633 nm": 48, "650 nm": 47}, "permittivity_at_633_nm": {"ε1": -0.5, "ε2": 15}, "dip_in_reflectance": {"wavelength_nm": 390, "reflectance_percent": 35}, "interband_ε2": {"0.5 eV": 60, "0.75 eV": 36, "1 eV": 23, "1.25 eV": 18, "1.5 eV": 15, "2 eV": 14, "3 eV": 9.6, "5 eV": 9.2}, "plasmonic_quality_−ε1/ε2_at_633_nm": 0.03, "colour_CIELAB": {"L*": 73, "a*": 1, "b*": 7, "C*": 7}, "sunlight_absorbed_by_an_opaque_piece_percent": 45, "daylight_through_a_10_nm_film_percent": 35, "width_of_hyperbolic_range_eV": 0.0, "absorption_of_a_small_sphere_in_water_um2_per_um3": {"400 to 700 nm": 19, "700 to 1350 nm": 7.9}, "mean_interband_ε2_from_800_to_2500_nm": 27}, "ground_state": {"method": "r²SCAN", "program": "dft", "energy_above_hull_meV_per_atom": 0, "magnetic_order": "none"}, "notes_on_the_results": {"notes": ["The free electrons' plasma energy is 4.20 eV (4.6 across c and 3.4 along c). The plasmon is given for light polarised across c, where the crystal conducts best. That polarisation's ε₁ first rises through zero at 1.48 eV, but with an ε₂ of 19 that is too damped to count as a plasmon. The lowest zero that is sharp, or has little loss, is the plasmon at 14.60 eV.", "Up to 8 eV, the mean ε₂ of the transitions between bands has local peaks of 13 at 3.8 eV and 9.3 at 6.2 eV. For light polarised across c, the ε₂ of the transitions between bands is already over 1 at 0.3 eV, the lowest energy that is looked at, so no onset is given. A clear window, in which it stays under 1 just above the plasmon, is looked for only where the plasmon lies under 5 eV.", "At 633 nm, by axis, ε is −1.9 + 18i across c and 2.3 + 8.5i along c. Depending on the polarisation, it reflects 54% across c and 35% along c, a contrast of 19 points.", "The absorption of a small sphere of it in water has no strong, clear peak between 0.5 and 5 eV, but rises to 55 μm² per μm³ by 5 eV. The sphere's plasmon needs ε₁ near −3.5 and a small ε₂.", "From 4.25 eV to 4.89 eV, ε₁ is negative for one polarisation and positive for another, and that is the widest of several such stretches. But to count as hyperbolic it has to be larger in size than ε₂ in both, and no such range is 0.05 eV wide. Within that stretch it comes nearest at 4.48 eV, where ε is −2.1 + 11i across c and 1.5 + 11i along c."]}, "run_times": {"this_property": ["r²SCAN single point with independent-particle optics (10 atoms, 294 k-points, 147-point k-mesh for the optics, 177 bands, k·p interpolation between the k-points): 1.9 min on 4 vCPUs (AMD EPYC)."]}}